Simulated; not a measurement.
{"formula": "Ca0.25Sr0.75V4O9", "space_group": "P4/n", "property": "random alloy", "of": {"alloy": "Ca1-xSrxV4O9", "x": 0.75}, "method": {"name": "r²SCAN+U (U = 1 eV on V) on a special quasirandom cell of 112 atoms, at 0 K and without the entropy of mixing; the gap is HSE06's without spin–orbit coupling, from that cell's highest filled level to its lowest empty one", "program": "The DFT code, and icet 4.0 for the arrangement", "known_error": "In our tests on seven magnetic oxides of Ti or V, HSE06's gap was 0.9 to 2.2 eV wider than the measured one."}, "notes": ["The gap is that of one small arrangement, whose outermost levels may lie on a few atoms, so it can differ in a larger cell.", "In our tests two codes' mixing energies differed by up to 1.3 meV per atom, which here would be 0.10 eV in the interaction parameter.", "HSE06 can hold up the moments of an open d shell, and open a false gap in a compound that is really a metal, or make a real gap far too wide.", "r²SCAN+U can choose the wrong magnetic order for an end member, or give one to a crystal that really has none.", "The cell holds only 2 Ca atoms, so it is a rough stand-in for a random alloy.", "The distances are means over each shared site's 8 nearest atoms.", "The formation energy is relative to fcc Sr (ferromagnetic in r²SCAN, unlike the real metal; the moments lower that metal by about 8 meV per Sr atom), fcc Ca, V's fitted energy and O₂'s fitted energy."], "caution": "Some of these results are doubtful; see the notes after them.", "values": {"band_gap_eV": 3.99, "mixing_energy_meV_per_atom": 1.8, "interaction_parameter_eV_per_shared_site": 0.134, "formation_energy_eV_per_atom": -2.653, "net_spin_moment_μB_per_atom": 0.0, "mean_sizes_of_spin_moments_in_atomic_spheres_μB": {"V": 0.7}, "density_g_per_cm3": 3.87, "volume_Å3_per_atom": 12.97, "volume_above_vegards_law_percent": -0.5, "mean_nearest_neighbour_distances_Å": {"Ca–O": 2.48, "Sr–O": 2.56}}, "structure": {"origin_choice": 2, "cell": {"a": 8.348, "c": 5.213}, "sites": [[{"Ca": 0.25, "Sr": 0.75}, "2c", 0.25, 0.25, 0.3499], ["V", "8g", 0.0375, 0.6587, 0.1238], ["O", "2a", 0.25, 0.75, 0], ["O", "8g", -0.0057, 0.3257, 0.5731], ["O", "8g", 0.0423, 0.1427, 0.0308]], "relaxed_in": "r²SCAN+U", "starting_structure": "one between the relaxed CaV4O9 and SrV4O9, both begun in the structure of CaV4O9, which is a measured one from the Crystallography Open Database"}, "ground_state": {"method": "r²SCAN+U", "program": "dft", "energy_above_hull_meV_per_atom": 17}, "notes_on_the_results": {"notes": ["Among measured and predicted phases the hull is of Sr2V3O9 (Cc), V5O9 (P1), CaV2O5 (Pmmn) and VO2 (P2_1/c), and lies 15 meV per atom below the end members in this structure, from which the mixing energy is taken.", "The cell's spins were started in the antiferromagnetic order that was found for SrV4O9, with its ions' orbitals filled as in the end members. No other start was tried, so a lower state may exist, and a real alloy's spins may be disordered. The mixing energy is taken from each end member's own lowest state, which for CaV4O9 is antiferromagnetic.", "A U can give moments to a compound with one d electron that really has none, as it does the metal SrVO₃, and VO₂, whose ions really pair. An end member here has similarly small moments, so the alloy's values may share that doubt.", "The structure is the supercell's average, in CaV4O9's symmetry, and the atoms lie up to 0.09 Å from its sites. A learned potential took the relaxation's first steps, and DFT finished it."]}, "run_times": {"this_property": ["The learned potential PET-OMat, first guess at the structure, which DFT may not use, 2 runs (28 atoms): 14 to 18 s each on 4 vCPUs.", "r²SCAN+U single point, 15 runs: from 8 s (28 atoms, 24 k-points, light settings) to 93 s (28 atoms, 128 k-points, spin-polarised) on 4 vCPUs, summing to 6.7 min.", "r²SCAN+U single point, 23 runs (spin-polarised): from 10 s (28 atoms, 24 k-points, light settings) to 74 s (28 atoms, 128 k-points) on 16 vCPUs (AMD EPYC), summing to 7.0 min.", "r²SCAN+U search for the lowest filling of the orbitals, 5 runs (spin-polarised, light settings): from 29 s to 86 s (both of those: 28 atoms, 8 k-points) on 4 vCPUs (Intel Xeon), summing to 4.3 min.", "r²SCAN+U relaxation, 3 runs (spin-polarised): from 16 s (28 atoms, 24 k-points, 7 steps) to 34 s (28 atoms, 24 k-points, 5 steps) on 16 vCPUs (AMD EPYC), summing to 71 s.", "r²SCAN+U single point with band energies (56 atoms, 64 k-points, bands at 29 k-points, spin-polarised): 5 s on one H100 GPU.", "r²SCAN+U single point with band energies (56 atoms, 64 k-points, bands at 11 k-points, spin-polarised): 1.8 min on 4 vCPUs (Intel Xeon 6975P-C).", "r²SCAN+U single point, 11 runs (28 atoms): from 12 s (24 k-points, light settings) to 33 s (24 k-points, spin-polarised, light settings) on 4 vCPUs (Intel Xeon), summing to 4.7 min.", "r²SCAN+U single point, 30 runs (spin-polarised): from 9 s (28 atoms, 24 k-points, light settings) to 7.5 min (112 atoms, 36 k-points) on 16 vCPUs (Intel Xeon), summing to 17 min.", "r²SCAN+U relaxation, 5 runs (spin-polarised): from 16 s (28 atoms, 16 k-points, 6 steps) to 6.2 min (112 atoms, 8 k-points, 6 steps) on 16 vCPUs (Intel Xeon), summing to 7.4 min.", "r²SCAN+U single point with band energies, 5 runs (spin-polarised): from 57 s (28 atoms, 128 k-points, bands at 48 k-points) to 13 min (112 atoms, 36 k-points, bands at 43 k-points) on 16 vCPUs (Intel Xeon), summing to 34 min.", "The learned potential PET-OMat, relaxations of the shaken end members, with the choice of their supercell (112 atoms): 36 s on 4 vCPUs (Intel Xeon).", "icet and the learned potential PET-OMat, search for a special quasirandom structure, and its relaxation to start DFT from (112 atoms): 35 s on 4 vCPUs (Intel Xeon).", "HSE06 single point (112 atoms, 4 k-points, spin-polarised): 2.4 min on 32 vCPUs (Intel Xeon).", "Together these used 20 vCPU-hours and 5 s of an H100.", "Its runs, timed or not, include those on its pure end members."]}}